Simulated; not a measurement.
{"formula": "Hf4TlInC2", "space_group": "P-6m2", "property": "Bader charges", "method": {"name": "r²SCAN, with Bader's analysis of the density", "program": "our DFT code", "known_error": "In our tests on over 100 crystals, our DFT code's and VASP's mean charges of an element differed by 0.01 e in the median, and by about 0.3 e at most, in perchlorates, where our DFT code's match a calculation with all the electrons."}, "notes": ["Sites are numbered by element in the order of the structure's list, and are given only where an element's atoms differ by 0.05 e or more.", "A Bader charge is not an oxidation state: in a salt it's usually smaller, and in an alloy it also counts how the atoms share the space.", "Our own script averages the atoms' charges, and gives any maximum of the density on a bond between two like atoms of a non-metal or metalloid to those atoms.", "Electrons between the atoms, as in an electride, count as an atom's unless the density has a maximum there.", "The values leave out spin–orbit coupling."], "structure": {"cell": {"a": 3.324, "c": 14.77}, "sites": [["Hf", "2g", 0, 0, 0.3325], ["Hf", "2h", "1/3", "2/3", 0.1683], ["Tl", "1a", 0, 0, 0], ["In", "1d", "1/3", "2/3", 0.5], ["C", "2i", "2/3", "1/3", 0.2498]], "relaxed_in": "r²SCAN", "starting_structure": "a calculated one from the Open Quantum Materials Database"}, "values": {"mean_charges_e": {"Hf": 1.64, "Tl": -1.0, "In": -0.93, "C": -2.32}, "charges_of_unlike_sites_e": {"Hf1": 1.61, "Hf2": 1.67}, "mean_basin_volumes_Å3": {"Hf": 14.2, "Tl": 28.4, "In": 27.7, "C": 14.3}}, "ground_state": {"method": "r²SCAN", "program": "our DFT code", "energy_above_hull_meV_per_atom": 0, "magnetic_order": "none"}, "run_times": {"this_property": ["Our DFT code, r²SCAN single point with Bader charges (8 atoms, 900 k-points): 48 s on 4 vCPUs (Intel Xeon)."]}}